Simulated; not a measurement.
{"formula": "Ba8HfTi7O24", "space_group": "I4mm", "property": "Raman spectrum", "method": {"name": "harmonic modes at Γ, from force constants, Born charges and Raman tensors by perturbation theory in r²SCAN, with Placzek's formula for a powder's areas at 532 nm and 300 K, off resonance", "program": "The DFT code, with our own scripts for the modes, their symmetries and their areas", "known_error": "In our tests on 40 insulators, half of 110 measured Raman lines were met within 1.4%, and nine in ten within 7%; none of those crystals had an imaginary mode at Γ."}, "notes": ["Strongest means of largest area. Widths aren't calculated, and a narrow line may stand taller.", "A mode whose frequency is imaginary or zero has no Raman strength.", "Only a few kinds of bond are examined in naming a mode's motion, so it may also stretch others.", "Polar modes are given at their transverse frequencies, with only the Raman area that is scattered within about 15 cm⁻¹ of those. Their longitudinal and oblique waves scatter at other frequencies, and are left out of the lines, the total and the shares.", "But for a few atoms, the crystal's cell is nearly 8 copies of a smaller one.", "The smaller cell's bands and phonon branches are folded into this one's zone, so a gap may be direct, or a state or mode lie at Γ, only by that folding.", "A negative frequency is an imaginary one.", "The values leave out spin–orbit coupling.", "The remaining notes are on the crystal's structure and ground state.", "The gap in r²SCAN is typically 20 to 30% too narrow, by our tests."], "caution": "Some of these results are doubtful; see the notes after them.", "values": {"lines_allowed_by_symmetry": 78, "strongest_line_cm-1": null, "strongest_line_percent_of_area": null, "strongest_line_efficiency_1e-9_per_cm_per_sr": null, "total_efficiency_1e-9_per_cm_per_sr": null, "lines": [{"frequency_cm-1": -179, "symmetry": "E", "area_percent_of_strongest": null, "kinetic_energy_and_motion": "Ti 52%, O 48%; stretches Ti–O"}, {"frequency_cm-1": -162, "symmetry": "E", "area_percent_of_strongest": null, "kinetic_energy_and_motion": "Ti 69%, O 31%; stretches Ti–O"}, {"frequency_cm-1": -144, "symmetry": "E", "area_percent_of_strongest": null, "kinetic_energy_and_motion": "Ti 80%, O 20%; stretches Ti–O"}, {"frequency_cm-1": 100, "symmetry": "E", "area_percent_of_strongest": null, "kinetic_energy_and_motion": "Ba 93%"}, {"frequency_cm-1": 101, "symmetry": "B2", "area_percent_of_strongest": null, "kinetic_energy_and_motion": "Ba 100%"}, {"frequency_cm-1": 101, "symmetry": "E", "area_percent_of_strongest": null, "kinetic_energy_and_motion": "Ba 95%"}, {"frequency_cm-1": 106, "symmetry": "A1", "area_percent_of_strongest": null, "kinetic_energy_and_motion": "Ba 57%, Hf 32%"}, {"frequency_cm-1": 107, "symmetry": "E", "area_percent_of_strongest": null, "kinetic_energy_and_motion": "Ba 87%"}, {"frequency_cm-1": 108, "symmetry": "B2", "area_percent_of_strongest": null, "kinetic_energy_and_motion": "Ba 100%"}, {"frequency_cm-1": 109, "symmetry": "E", "area_percent_of_strongest": null, "kinetic_energy_and_motion": "Ba 94%"}, {"frequency_cm-1": 110, "symmetry": "B2", "area_percent_of_strongest": null, "kinetic_energy_and_motion": "Ba 100%"}, {"frequency_cm-1": 116, "symmetry": "B1", "area_percent_of_strongest": null, "kinetic_energy_and_motion": "Ba 81%"}, {"frequency_cm-1": 118, "symmetry": "B1", "area_percent_of_strongest": null, "kinetic_energy_and_motion": "Ba 81%"}, {"frequency_cm-1": 119, "symmetry": "A1", "area_percent_of_strongest": null, "kinetic_energy_and_motion": "Ba 87%"}, {"frequency_cm-1": 126, "symmetry": "B2", "area_percent_of_strongest": null, "kinetic_energy_and_motion": "Ba 100%"}, {"frequency_cm-1": 131, "symmetry": "E", "area_percent_of_strongest": null, "kinetic_energy_and_motion": "Ba 93%"}, {"frequency_cm-1": 137, "symmetry": "E", "area_percent_of_strongest": null, "kinetic_energy_and_motion": "Hf 55%, Ba 26%"}, {"frequency_cm-1": 148, "symmetry": "A1", "area_percent_of_strongest": null, "kinetic_energy_and_motion": "Ba 97%"}, {"frequency_cm-1": 157, "symmetry": "A1", "area_percent_of_strongest": null, "kinetic_energy_and_motion": "Ba 53%, Hf 21%, O 16%"}, {"frequency_cm-1": 173, "symmetry": "E", "area_percent_of_strongest": null, "kinetic_energy_and_motion": "O 40%, Ba 32%, Ti 28%"}, {"frequency_cm-1": 173, "symmetry": "E", "area_percent_of_strongest": null, "kinetic_energy_and_motion": "O 94%"}, {"frequency_cm-1": 176, "symmetry": "A1", "area_percent_of_strongest": null, "kinetic_energy_and_motion": "O 30%, Ba 27%, Hf 25%"}, {"frequency_cm-1": 196, "symmetry": "B1", "area_percent_of_strongest": null, "kinetic_energy_and_motion": "O 47%, Ti 37%, Ba 17%"}, {"frequency_cm-1": 198, "symmetry": "E", "area_percent_of_strongest": null, "kinetic_energy_and_motion": "O 72%, Ti 24%"}, {"frequency_cm-1": 204, "symmetry": "B1", "area_percent_of_strongest": null, "kinetic_energy_and_motion": "O 46%, Ti 38%, Ba 16%"}, {"frequency_cm-1": 213, "symmetry": "A1", "area_percent_of_strongest": null, "kinetic_energy_and_motion": "Ti 49%, O 43%"}, {"frequency_cm-1": 224, "symmetry": "A1", "area_percent_of_strongest": null, "kinetic_energy_and_motion": "O 49%, Ti 43%"}, {"frequency_cm-1": 226, "symmetry": "A1", "area_percent_of_strongest": null, "kinetic_energy_and_motion": "Ti 55%, O 42%"}, {"frequency_cm-1": 228, "symmetry": "E", "area_percent_of_strongest": null, "kinetic_energy_and_motion": "O 89%"}, {"frequency_cm-1": 232, "symmetry": "E", "area_percent_of_strongest": null, "kinetic_energy_and_motion": "O 89%"}, {"frequency_cm-1": 253, "symmetry": "E", "area_percent_of_strongest": null, "kinetic_energy_and_motion": "O 85%"}, {"frequency_cm-1": 267, "symmetry": "A1", "area_percent_of_strongest": null, "kinetic_energy_and_motion": "Ti 65%, O 31%"}, {"frequency_cm-1": 271, "symmetry": "E", "area_percent_of_strongest": null, "kinetic_energy_and_motion": "O 72%, Ti 22%"}, {"frequency_cm-1": 278, "symmetry": "E", "area_percent_of_strongest": null, "kinetic_energy_and_motion": "O 77%, Ti 19%"}, {"frequency_cm-1": 281, "symmetry": "B1", "area_percent_of_strongest": null, "kinetic_energy_and_motion": "O 98%"}, {"frequency_cm-1": 287, "symmetry": "E", "area_percent_of_strongest": null, "kinetic_energy_and_motion": "O 69%, Ti 29%"}, {"frequency_cm-1": 298, "symmetry": "E", "area_percent_of_strongest": null, "kinetic_energy_and_motion": "O 92%"}, {"frequency_cm-1": 299, "symmetry": "E", "area_percent_of_strongest": null, "kinetic_energy_and_motion": "O 95%"}, {"frequency_cm-1": 311, "symmetry": "A1", "area_percent_of_strongest": null, "kinetic_energy_and_motion": "O 57%, Ti 40%"}, {"frequency_cm-1": 317, "symmetry": "B1", "area_percent_of_strongest": null, "kinetic_energy_and_motion": "O 99%"}, {"frequency_cm-1": 326, "symmetry": "B2", "area_percent_of_strongest": null, "kinetic_energy_and_motion": "O 100%"}, {"frequency_cm-1": 328, "symmetry": "E", "area_percent_of_strongest": null, "kinetic_energy_and_motion": "O 98%"}, {"frequency_cm-1": 338, "symmetry": "A1", "area_percent_of_strongest": null, "kinetic_energy_and_motion": "O 61%, Ti 36%"}, {"frequency_cm-1": 341, "symmetry": "E", "area_percent_of_strongest": null, "kinetic_energy_and_motion": "O 94%"}, {"frequency_cm-1": 347, "symmetry": "B2", "area_percent_of_strongest": null, "kinetic_energy_and_motion": "O 100%"}, {"frequency_cm-1": 349, "symmetry": "B1", "area_percent_of_strongest": null, "kinetic_energy_and_motion": "O 80%, Ti 19%"}, {"frequency_cm-1": 355, "symmetry": "B1", "area_percent_of_strongest": null, "kinetic_energy_and_motion": "O 82%, Ti 17%"}, {"frequency_cm-1": 359, "symmetry": "B1", "area_percent_of_strongest": null, "kinetic_energy_and_motion": "O 97%; stretches Ti–O"}, {"frequency_cm-1": 365, "symmetry": "A1", "area_percent_of_strongest": null, "kinetic_energy_and_motion": "O 71%, Ti 27%"}, {"frequency_cm-1": 382, "symmetry": "E", "area_percent_of_strongest": null, "kinetic_energy_and_motion": "Ti 83%"}, {"frequency_cm-1": 389, "symmetry": "E", "area_percent_of_strongest": null, "kinetic_energy_and_motion": "O 84%, Ti 16%"}, {"frequency_cm-1": 394, "symmetry": "E", "area_percent_of_strongest": null, "kinetic_energy_and_motion": "O 78%, Ti 21%"}, {"frequency_cm-1": 410, "symmetry": "E", "area_percent_of_strongest": null, "kinetic_energy_and_motion": "O 90%"}, {"frequency_cm-1": 421, "symmetry": "E", "area_percent_of_strongest": null, "kinetic_energy_and_motion": "O 90%"}, {"frequency_cm-1": 425, "symmetry": "E", "area_percent_of_strongest": null, "kinetic_energy_and_motion": "O 92%"}, {"frequency_cm-1": 430, "symmetry": "B1", "area_percent_of_strongest": null, "kinetic_energy_and_motion": "O 95%; stretches Ti–O"}, {"frequency_cm-1": 432, "symmetry": "B2", "area_percent_of_strongest": null, "kinetic_energy_and_motion": "O 100%"}, {"frequency_cm-1": 435, "symmetry": "E", "area_percent_of_strongest": null, "kinetic_energy_and_motion": "Ti 58%, O 38%"}, {"frequency_cm-1": 453, "symmetry": "E", "area_percent_of_strongest": null, "kinetic_energy_and_motion": "O 95%; stretches Ti–O"}, {"frequency_cm-1": 466, "symmetry": "A1", "area_percent_of_strongest": null, "kinetic_energy_and_motion": "O 92%; stretches Ti–O"}, {"frequency_cm-1": 471, "symmetry": "B2", "area_percent_of_strongest": null, "kinetic_energy_and_motion": "O 100%"}, {"frequency_cm-1": 480, "symmetry": "A1", "area_percent_of_strongest": null, "kinetic_energy_and_motion": "O 83%, Ti 16%"}, {"frequency_cm-1": 495, "symmetry": "A1", "area_percent_of_strongest": null, "kinetic_energy_and_motion": "O 82%, Ti 18%; stretches Ti–O"}, {"frequency_cm-1": 496, "symmetry": "E", "area_percent_of_strongest": null, "kinetic_energy_and_motion": "O 67%, Ti 31%"}, {"frequency_cm-1": 500, "symmetry": "E", "area_percent_of_strongest": null, "kinetic_energy_and_motion": "O 93%; stretches Ti–O"}, {"frequency_cm-1": 506, "symmetry": "E", "area_percent_of_strongest": null, "kinetic_energy_and_motion": "O 62%, Ti 37%"}, {"frequency_cm-1": 526, "symmetry": "A1", "area_percent_of_strongest": null, "kinetic_energy_and_motion": "O 76%, Ti 24%; stretches Ti–O"}, {"frequency_cm-1": 537, "symmetry": "B1", "area_percent_of_strongest": null, "kinetic_energy_and_motion": "O 80%, Ti 19%; stretches Ti–O"}, {"frequency_cm-1": 544, "symmetry": "A1", "area_percent_of_strongest": null, "kinetic_energy_and_motion": "O 94%; stretches Ti–O"}, {"frequency_cm-1": 563, "symmetry": "A1", "area_percent_of_strongest": null, "kinetic_energy_and_motion": "O 78%, Ti 22%; stretches Ti–O"}, {"frequency_cm-1": 582, "symmetry": "B1", "area_percent_of_strongest": null, "kinetic_energy_and_motion": "O 80%, Ti 20%; stretches Ti–O"}, {"frequency_cm-1": 698, "symmetry": "A1", "area_percent_of_strongest": null, "kinetic_energy_and_motion": "O 96%; stretches Ti–O"}, {"frequency_cm-1": 705, "symmetry": "A1", "area_percent_of_strongest": null, "kinetic_energy_and_motion": "O 97%; stretches Ti–O"}, {"frequency_cm-1": 721, "symmetry": "B1", "area_percent_of_strongest": null, "kinetic_energy_and_motion": "O 92%; stretches Ti–O"}, {"frequency_cm-1": 735, "symmetry": "A1", "area_percent_of_strongest": null, "kinetic_energy_and_motion": "O 96%; stretches Ti–O"}, {"frequency_cm-1": 753, "symmetry": "B1", "area_percent_of_strongest": null, "kinetic_energy_and_motion": "O 95%; stretches Ti–O"}, {"frequency_cm-1": 759, "symmetry": "A1", "area_percent_of_strongest": null, "kinetic_energy_and_motion": "O 84%, Ti 16%; stretches Ti–O"}, {"frequency_cm-1": 802, "symmetry": "A1", "area_percent_of_strongest": null, "kinetic_energy_and_motion": "O 98%; stretches Ti–O"}], "optical_modes_by_where_symmetry_allows_them": {"Raman": "14B1 + 8B2", "Raman and infrared": "23A1 + 33E", "neither Raman nor infrared": "6A2"}, "mean_electronic_permittivity": 5.36}, "structure": {"cell": {"a": 8.004, "c": 16.408}, "sites": [["Ba", "8c", 0.2456, 0.2456, 0], ["Ba", "8c", 0.2483, 0.2483, 0.2525], ["Hf", "2a", 0, 0, 0.6262], ["Ti", "2a", 0, 0, 0.1311], ["Ti", "2a", 0, 0, 0.3797], ["Ti", "2a", 0, 0, 0.877], ["Ti", "4b", 0, 0.5, 0.1319], ["Ti", "4b", 0, 0.5, 0.3809], ["O", "2a", 0, 0, 0.2435], ["O", "2a", 0, 0, 0.4927], ["O", "2a", 0, 0, 0.7496], ["O", "2a", 0, 0, 0.9913], ["O", "4b", 0, 0.5, 0.2432], ["O", "4b", 0, 0.5, 0.4914], ["O", "8d", 0.2488, 0, 0.3715], ["O", "8d", 0.2488, 0, 0.1221], ["O", "8d", 0.2513, 0, 0.8718], ["O", "8d", 0.2582, 0, 0.6202]], "relaxed_in": "r²SCAN", "starting_structure": "an ordered model of a disordered alloy, made by putting other elements into a structure from the Materials Project or the Crystallography Open Database and relaxing it with the learned potential PET-OMat"}, "ground_state": {"method": "r²SCAN", "program": "dft", "energy_above_hull_meV_per_atom": 6, "magnetic_order": "none"}, "notes_on_the_results": {"notes": ["By the unsettled areas, the line of largest area above 50 cm⁻¹, at 544 cm⁻¹ and of symmetry A1, has an efficiency of 465 × 10⁻⁹ per cm and steradian, and 19% of the area of all the transverse lines above 50 cm⁻¹. Together, they have 2474 × 10⁻⁹ per cm and steradian.", "No strongest line or area counts as a value, since the structure is unstable as calculated.", "In the vibration at 544 cm⁻¹, with the largest move of an atom taken as 0.1 Å, the first-order changes of length include −0.02 to +0.12 Å for Ti–O (1.81 to 2.09 Å long, and changing most at 1.83), −0.07 to +0.02 Å for Hf–O (2.03 to 2.19 Å long, and changing most at 2.19) and −0.02 to +0.02 Å for Ba–O (2.78 to 2.96 Å long, and changing most at 2.93).", "With a least direct gap of only 2.25 eV in r²SCAN, the Raman strengths are rough, and in our test a gap of 1.2 eV gave ZnO the wrong strongest line. They grow fast as a gap narrows, so any error in the gap shows in them, and a laser of 2.33 eV that is near the real gap, or above it, gives other strengths, by resonance.", "An imaginary frequency means that in r²SCAN the crystal would distort along that vibration. Moving the atoms along the vibration at 179i cm⁻¹ would lower the space group to Cm, or further, depending on how its components are combined.", "Its harmonic spectrum, by frozen waves, has a mode of 179i cm⁻¹ at Γ, so the crystal may distort at 0 K, and all of this is for the undistorted structure."]}, "run_times": {"this_property": ["r²SCAN DFPT Γ-point phonons, permittivity and Born charges with their ground state (40 atoms, 32 k-points, further k-points of its own for the field's response): 4.1 min on 16 vCPUs (AMD EPYC).", "r²SCAN DFPT Raman tensors and χ⁽²⁾ with their ground state (40 atoms, 3×3×3 k-mesh, further k-points of its own for the field's response): 5.6 min on 16 vCPUs (AMD EPYC).", "Together these used 2.6 vCPU-hours."]}}